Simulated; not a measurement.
{"formula": "TiRhPtIn", "space_group": "I-4m2", "property": "plasma frequency and Fermi velocity", "method": {"name": "r²SCAN", "program": "The DFT code and BoltzTraP2 26.3.1", "known_error": "In our tests on 28 metals, its plasma frequencies missed the measured ones by 13% in the median and were mostly too high, most of all in the magnets Fe and FeSn, at 1.7 and 2.6 times the measured."}, "notes": ["BoltzTraP2 interpolated the bands from 1881 irreducible k-points. The sums over the Fermi surface are at 300 K, without spin–orbit coupling. The plasma frequency is Drude's, unscreened. All electrons are taken to have one mean free path λ, which isn't calculated. Correlations that make electrons heavier are left out."], "structure": {"cell": {"a": 4.113, "c": 7.495}, "sites": [["Ti", "2a", 0, 0, 0], ["Rh", "2c", 0, 0.5, 0.25], ["Pt", "2d", 0, 0.5, 0.75], ["In", "2b", 0, 0, 0.5]], "relaxed_in": "r²SCAN", "starting_structure": "a calculated one from the Alexandria database"}, "values": {"plasma_frequency_eV": 2.29, "rms_fermi_velocity_1e5_m_per_s": 4.14, "resistivity_times_mean_free_path_1e-16_ohm_m2": 42.4, "lowest_plasma_frequency_eV": 1.78, "highest_plasma_frequency_eV": 3.06, "resistivity_times_mean_free_path_along_best_axis_1e-16_ohm_m2": 25.8, "resistivity_times_mean_free_path_along_worst_axis_1e-16_ohm_m2": 62.4}, "ground_state": {"method": "r²SCAN", "program": "dft", "energy_above_hull_meV_per_atom": 25, "magnetic_order": "none"}, "notes_on_the_results": {"notes": ["The plasma frequency is 1.78 eV in the ab plane and 3.06 along c, with a root mean square of 2.29. On their own k-mesh, these sums have 0.19 states per eV and atom at the Fermi level.", "The resistivity times λ is 62.4 × 10⁻¹⁶ Ω m² in the ab plane and 25.8 along c, with a harmonic mean of 42.4."]}, "run_times": {"this_property": ["r²SCAN single point with band energies, 6 runs (4 atoms, 800 k-points): from 14 s (bands at 114 k-points) to 26 s (bands at 725 k-points) on 4 vCPUs (AMD EPYC), summing to 1.9 min.", "r²SCAN single point with band energies (4 atoms, 800 k-points, bands at 1,881 k-points): 15 s on 16 vCPUs (AMD EPYC).", "BoltzTraP2, band interpolation and Boltzmann transport, 4 runs (4 atoms, 5 bands): from 6 s (114 irreducible k-points) to 24 s (1,881 irreducible k-points) on 4 vCPUs (AMD EPYC), summing to 48 s.", "Together these used 15 vCPU-minutes."]}}